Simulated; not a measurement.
{"step": "the O vacancy + H₂ → 2 H on its cations", "site": "a vacancy of O", "place": "1.7 Å into the amorphous InGa₃Zn₂O₈ from interface 2, amorphous InGa₃Zn₂O₈ over amorphous HfO₂", "stack": "amorphous HfO₂ on amorphous InGa₃Zn₂O₈", "series": ["the reactions of one O vacancy (at O133, a vacancy of O) in a stack of amorphous HfO₂ on amorphous InGa₃Zn₂O₈, by the reagent", "the step the O vacancy + H₂ → 2 H on its cations, at the O vacancy of amorphous InGa₃Zn₂O₈ in a stack of amorphous HfO₂ on amorphous InGa₃Zn₂O₈, by its depth at interface 2, amorphous InGa₃Zn₂O₈ over amorphous HfO₂", "the O vacancy + H₂ → 2 H on its cations, at the vacancy that O133 leaves in a stack of amorphous HfO₂ on amorphous InGa₃Zn₂O₈, and in stacks made from the same glass, by the channel's share of In among In and Ga"], "model": "The clean cell has 260 atoms and is 11.0 × 11.0 Å in the plane. It repeats 14 Å of amorphous InGa₃Zn₂O₈ and 12 Å of amorphous HfO₂, with no vacuum. The periodic stack has 14 Å of amorphous InGa₃Zn₂O₈ and 12 Å of amorphous HfO₂, with two abrupt interfaces and no hydrogen. Both glasses were melted and quenched together, with walls to keep their cations from mixing, on the learned potential NEP89, and then annealed on the learned potential PET-MAD, while a restraint kept the layers from polarising along the normal. This one was chosen from 8 that r²SCAN relaxed, by their energies, gaps, built-in fields and odd coordinations. It was quenched as InGaZnO₄, and Ga then replaced half of the In, evenly in depth and on the sites with fewer neighbours. r²SCAN aged it by keeping whichever of 601 local disturbances lowered it, and relaxed its atoms and its period at a fixed area. The glass rearranged on that replacement, with atoms moving by up to 2.3 Å, so a site may have other neighbours than in the InGaZnO₄ stack. It is one model of many possible local structures.", "method": "Plane-wave PAW DFT in our DFT code, with waves that fade out about a cutoff of 510 eV and end at 561, the one k-point (¼, ¼, ¼) and 0.01 eV of Gaussian smearing. A model of springs sketched routes for this step, with its possible partners and the sides from which they meet. A learned potential followed those, and proposed 3 routes. The meta-GGA r²SCAN took a single point at each one's top, and relaxed the ends of each, with all atoms free in a fixed lattice. It ran a climbing-image nudged elastic band of five inner images on 3 of them, and the one with about the lowest top is given, with a preference for the named bonds and for low ends. The screened hybrid HSE06 then relaxed that route's ends and band again. The values in the double range-separated hybrid HISS are single points on HSE06's structures. The values in r²SCAN+rVV10 and the GGA RPBE are single points on r²SCAN's structures. The periodic images of each stage's fitted dipole are removed by this study's own model of layered dielectrics. Every functional's start, top and end were solved with a search for lower electronic states. This is one step at one site of one model, and another mechanism can be lower. The energies have no vibrations, tunnelling or temperature.", "known_errors": "Against 10 measured activation energies of H₂'s reaction with dangling bonds and of the H's loss, with zero-point terms, HSE06 was 0.35 eV off on average (16% of their size). That missed our marks, but beat predicting no change between like cases. The others' mean misses were: HISS 0.36 eV (17%), r²SCAN 0.39 eV (18%). At the Si and Ge of a channel, its barriers counted from H₂ in the gas were on average 0.33 eV too low (21%), and its energies to free an H atom 0.48 eV too high (18%). Some of the measured barriers count from H₂ dissolved in the oxide, which could move that first error by 0.1 eV (6%) either way. Those are all in Si, SiGe, SiC or SiO₂, and no other material's, passivant's or step's energy was checked. In 162 cases drawn at random, a wider search from another seed found a top over 0.1 eV lower in r²SCAN for 11, by up to 1.05 eV (65% of its barrier). In 124 cases, VASP's r²SCAN barrier on the same structures differed by 0.01 eV on average (0.9%). A site alone was relaxed once from the clean stack's structure, with no search for lower forms. ", "notes": ["In HSE06 the program warned that an end may lie above its minimum, which would make the barrier from it too low.", "In r²SCAN another route's start, with the reactants placed otherwise, lies 0.51 eV under this one's, so the barrier from there is that much higher."], "conventions": "The reaction energy is the end's less the start's. Each is this route's own local minimum, with the reactants or the products side by side, and their lowest form can lie well under it. Atoms keep their numbers in the clean stack, but for added ones and the site's own H, which follow those, and z runs across the layers. Each near atom is given in one periodic image, so a bond may cross the cell's edge. An IAO charge is an atom's charge in our DFT code's intrinsic atomic orbitals.", "bonds_in_HSE06": {"broken": ["Ga7–Ga10", "In32–O233", "Zn43–O245", "Zn44–O231", "H261–H262"], "formed": ["Ga7–H261", "Ga10–O231", "In38–H262", "Zn43–H262"]}, "barrier_eV": {"HSE06": 0.72, "HISS": 0.74, "r²SCAN": 0.69, "r²SCAN+rVV10": 0.69, "RPBE": 0.76}, "reverse_barrier_eV": {"HSE06": 0.8, "HISS": 0.96, "r²SCAN": 0.71, "r²SCAN+rVV10": 0.7, "RPBE": 0.61}, "reaction_energy_eV": {"HSE06": -0.08, "HISS": -0.22, "r²SCAN": -0.03, "r²SCAN+rVV10": -0.01, "RPBE": 0.15}, "agreement_of_the_functionals": {"spread_of_the_barrier": "0.07 eV, or 10% of HSE06's barrier", "all_give_the_reaction_energy_one_sign": false}, "paths": {"HSE06": {"distance_along_it_angstrom": [0.0, 1.23, 2.4, 3.39, 4.95, 6.18, 7.11], "uncorrected_energy_eV": [0.0, 0.11, 0.21, 0.33, 0.71, -0.1, -0.07], "lengths_angstrom": {"Ga7–Ga10": [2.41, 2.42, 2.53, 2.52, 2.82, 3.33, 3.29], "Ga7–H261": [2.42, 2.52, 2.5, 2.31, 1.85, 1.49, 1.5], "Ga10–O231": [3.09, 2.9, 2.1, 2.08, 1.96, 1.91, 1.91], "Ga10–H261": [3.04, 3.42, 3.39, 3.1, 2.25, 2.15, 2.05], "In32–O233": [2.35, 2.31, 2.33, 2.32, 2.62, 2.89, 2.84], "In38–H262": [2.66, 2.72, 3.24, 2.6, 1.95, 1.71, 1.81], "Zn43–O245": [2.08, 2.08, 2.1, 2.09, 2.14, 2.18, 2.96], "Zn43–H261": [2.08, 2.14, 2.2, 2.4, 3.05, 3.69, 3.2], "Zn43–H262": [2.2, 2.15, 2.14, 2.08, 2.34, 2.41, 1.77], "Zn44–O231": [1.98, 2.07, 2.69, 2.71, 2.67, 2.6, 2.63], "H261–H262": [0.75, 0.75, 0.75, 0.75, 0.92, 1.75, 1.74]}}, "r²SCAN": {"distance_along_it_angstrom": [0.0, 1.16, 2.2, 3.33, 4.54, 5.54, 6.43], "uncorrected_energy_eV": [0.0, 0.12, 0.24, 0.4, 0.68, 0.0, -0.02], "lengths_angstrom": {"Ga7–Ga10": [2.4, 2.41, 2.52, 2.52, 2.81, 3.25, 3.27], "Ga7–H261": [2.43, 2.53, 2.49, 2.17, 1.84, 1.5, 1.5], "Ga10–O231": [3.09, 2.9, 2.08, 2.1, 1.97, 1.92, 1.92], "Ga10–H261": [3.05, 3.34, 3.62, 2.73, 2.26, 2.08, 2.02], "In32–O233": [2.37, 2.32, 2.34, 2.34, 2.59, 2.78, 2.78], "In38–H262": [2.66, 2.63, 2.74, 2.46, 1.96, 1.74, 1.83], "Zn43–O245": [2.08, 2.07, 2.09, 2.07, 2.14, 2.2, 2.93], "Zn43–H261": [2.07, 2.11, 2.19, 2.61, 3.03, 3.7, 3.25], "Zn43–H262": [2.2, 2.19, 2.18, 2.03, 2.3, 2.3, 1.73], "Zn44–O231": [1.98, 2.08, 2.7, 2.66, 2.64, 2.62, 2.61], "H261–H262": [0.75, 0.74, 0.74, 0.75, 0.92, 1.75, 1.78]}}}, "hydrogen's_vibrations_in_r²SCAN": {"moving_atoms_with_all_others_held": ["H261", "H262"], "harmonic_modes_per_cm": {"start": [413, 471, 568, 685, 889, 4239], "top": [264, 595, 918, 1108, 1213, 1963], "end": [510, 641, 819, 1262, 1415, 2190]}, "note": "The top's unstable mode needs atoms that are held here, so it isn't among these, and the top's zero-point term keeps a mode too many.", "zero_point_energy_to_add_eV": {"barrier": {"H": -0.075, "D": -0.053}, "reverse_barrier": {"H": -0.048, "D": -0.034}, "reaction_energy": {"H": -0.027, "D": -0.019}}}, "rates": {"about": "Estimates as (kT/h) exp(−barrier/kT), with any zero-point term above, and with no entropy or tunnelling. They are for atoms that already lie as at that end, so the supply of a reactant isn't in them. A barrier under 0.15 eV has none, nor has a path with no top between its ends, or an end that is held or that lies over a dip. The isotope ratio is from the harmonic partition functions of the modes above. An error of 0.1 eV is a factor of 18 at 125 °C, and of 6 at 400 °C.", "forward at 125 °C": {"log10_per_second": {"HSE06": 4.8, "HISS": 4.5, "r²SCAN": 5.1, "r²SCAN+rVV10": 5.1, "RPBE": 4.2}, "spread_in_decades": 0.9, "rate_over_that_with_D_for_every_moving_H": 2.2}, "forward at 400 °C": {"log10_per_second": {"HSE06": 8.3, "HISS": 8.2, "r²SCAN": 8.5, "r²SCAN+rVV10": 8.5, "RPBE": 8.0}, "spread_in_decades": 0.5, "rate_over_that_with_D_for_every_moving_H": 1.7}, "reverse at 125 °C": {"log10_per_second": {"HSE06": 3.4, "HISS": 1.4, "r²SCAN": 4.5, "r²SCAN+rVV10": 4.7, "RPBE": 5.8}, "spread_in_decades": 4.4, "rate_over_that_with_D_for_every_moving_H": 1.4}, "reverse at 400 °C": {"log10_per_second": {"HSE06": 7.5, "HISS": 6.3, "r²SCAN": 8.2, "r²SCAN+rVV10": 8.3, "RPBE": 8.9}, "spread_in_decades": 2.6, "rate_over_that_with_D_for_every_moving_H": 1.2}}, "electrons_in_HSE06": {"gap of amorphous InGa₃Zn₂O₈, eV": 2.86, "start": {"iao_charges": {"H261": 0.0, "H262": 0.01, "Ga7": 0.67, "Ga10": 0.75, "Zn43": 1.51, "In38": 1.2}, "localised orbitals over the valence edge of amorphous InGa₃Zn₂O₈": [{"eV": 0.87, "spin": "both", "filling": 1.0, "largest_shares": {"Ga7": 0.24, "Ga10": 0.18, "O222": 0.09, "O107": 0.07}}]}, "top": {"iao_charges": {"H261": 0.05, "H262": -0.14, "Ga7": 0.59, "Ga10": 0.96, "Zn43": 1.49, "In38": 1.15}, "localised orbitals over the valence edge of amorphous InGa₃Zn₂O₈": [{"eV": 2.02, "spin": "both", "filling": 1.0, "largest_shares": {"Ga7": 0.24, "H262": 0.15, "H261": 0.14, "O107": 0.05}}]}, "end": {"iao_charges": {"H261": -0.15, "H262": -0.32, "Ga7": 0.89, "Ga10": 1.06, "Zn43": 1.5, "In38": 1.07}, "localised orbitals over the valence edge of amorphous InGa₃Zn₂O₈": [{"eV": 0.68, "spin": "both", "filling": 1.0, "largest_shares": {"H262": 0.27, "O228": 0.16, "H261": 0.08, "O98": 0.07}}]}}, "ends_in_HSE06": {"start": [{"atom": "H261", "bonds_angstrom": {"H262": 0.749}}, {"atom": "H262", "bonds_angstrom": {"H261": 0.749}}, {"atom": "Ga7", "bonds_angstrom": {"O74": 1.885, "O224": 1.907, "O225": 1.993, "Ga10": 2.413}, "bond_angles_degrees": [84.3, 86.1, 105.3, 106.2, 121.2, 139.8]}, {"atom": "Ga10", "bonds_angstrom": {"O222": 1.86, "O203": 1.866, "O233": 1.905, "Ga7": 2.413}, "bond_angles_degrees": [93.9, 96.5, 97.3, 106.5, 130.5, 137.4]}, {"atom": "Zn43", "bonds_angstrom": {"O81": 1.902, "O69": 1.975, "O228": 2.012, "O245": 2.083}, "bond_angles_degrees": [85.4, 91.8, 95.3, 109.7, 124.8, 144.2]}, {"atom": "In38", "bonds_angstrom": {"O203": 2.08, "O134": 2.118, "O98": 2.175, "O228": 2.222, "O123": 2.331, "O62": 2.459}}], "end": [{"atom": "H261", "bonds_angstrom": {"Ga7": 1.498}}, {"atom": "H262", "bonds_angstrom": {"Zn43": 1.765, "In38": 1.812}, "bond_angles_degrees": [117.5]}, {"atom": "Ga7", "bonds_angstrom": {"H261": 1.498, "O224": 1.858, "O74": 1.866, "O225": 1.909}, "bond_angles_degrees": [88.7, 91.1, 111.4, 113.3, 118.8, 128.9]}, {"atom": "Ga10", "bonds_angstrom": {"O203": 1.814, "O222": 1.83, "O233": 1.861, "O231": 1.909}, "bond_angles_degrees": [89.8, 93.3, 100.2, 108.4, 117.5, 145.8]}, {"atom": "Zn43", "bonds_angstrom": {"H262": 1.765, "O81": 1.89, "O228": 1.984, "O69": 2.039}, "bond_angles_degrees": [83.6, 84.4, 89.0, 124.3, 126.1, 134.5]}, {"atom": "In38", "bonds_angstrom": {"H262": 1.812, "O134": 2.161, "O203": 2.177, "O123": 2.305, "O98": 2.344, "O62": 2.382, "O228": 2.446}}]}, "near_atoms_in_HSE06_angstrom": {"start": {"H262": [0.56, -0.85, -0.8], "H261": [-0.08, -1.2, -0.63], "In38": [1.23, 1.55, 0.13], "Zn43": [0.81, -1.96, 1.08], "O228": [1.97, -0.32, 1.07], "O69": [-0.43, -0.89, 2.19], "Ga36": [-2.09, -1.13, 1.29], "O98": [2.0, 0.57, -1.65], "O222": [-2.63, 0.5, 0.61], "Ga10": [-1.63, 1.41, -0.67], "Ga7": [-1.24, -0.14, -2.47], "O203": [-0.61, 2.44, 0.51], "O181": [-1.75, -2.34, -0.05], "Ga22": [1.14, -0.04, 2.81], "O123": [1.14, 1.74, 2.45], "O74": [0.1, -1.31, -3.09], "Zn49": [3.32, -0.61, -0.44], "O81": [0.91, -3.37, -0.19], "O62": [0.87, 3.21, -1.65], "O233": [-2.1, 2.9, -1.77], "O134": [2.92, 2.79, 0.45], "Ga27": [-0.84, -3.98, -0.39], "O225": [-2.52, -1.62, -2.86], "O86": [0.77, 1.19, -4.05], "O107": [-3.84, 0.77, -2.02], "O245": [1.4, -3.23, 2.63], "Ga13": [-4.45, 0.48, -0.09], "O224": [-1.98, 0.66, -4.04], "O231": [-4.43, 2.59, -0.07], "Zn54": [1.82, -4.52, 1.23], "Zn44": [4.72, 2.79, -0.73], "In32": [-3.49, 4.49, -0.73]}, "top, those over 0.1 Å from the start": {"H262": [0.0, 0.0, 0.0], "H261": [-0.51, 0.13, -0.75], "In38": [1.09, 1.6, 0.16], "Zn43": [1.02, -1.86, 0.98], "O228": [2.1, -0.24, 1.17], "O69": [-0.31, -0.99, 2.24], "Ga36": [-1.91, -1.19, 1.32], "O222": [-2.62, 0.33, 0.64], "Ga10": [-2.05, 1.74, -0.43], "Ga7": [-1.33, -0.16, -2.39], "O203": [-0.74, 2.59, 0.56], "Zn49": [3.28, -0.41, -0.48], "O81": [0.87, -3.27, -0.25], "O233": [-1.91, 2.81, -1.96], "Ga13": [-4.44, 0.36, -0.06], "O231": [-3.79, 2.55, -0.05], "Zn54": [1.84, -4.44, 1.15], "Zn44": [4.66, 2.79, -0.81], "In32": [-3.4, 4.58, -0.74]}, "end, those over 0.1 Å from the start": {"H262": [0.02, 0.1, -0.04], "H261": [-1.06, 0.5, -1.34], "In38": [1.07, 1.57, 0.12], "Zn43": [0.7, -1.44, 0.5], "O228": [2.21, -0.33, 1.15], "O69": [-0.31, -1.02, 2.22], "Ga36": [-1.95, -1.13, 1.33], "O98": [2.11, 0.56, -1.72], "Ga10": [-2.07, 1.93, -0.28], "Ga7": [-1.3, -0.27, -2.6], "O203": [-0.72, 2.71, 0.65], "Ga22": [1.25, -0.11, 2.78], "Zn49": [3.39, -0.49, -0.44], "O81": [0.89, -3.15, -0.28], "O233": [-1.84, 2.73, -1.94], "O134": [2.81, 2.82, 0.39], "O107": [-3.76, 0.74, -1.97], "O245": [1.51, -3.24, 2.71], "O231": [-3.82, 2.65, -0.05], "Zn54": [1.82, -4.27, 1.15], "In32": [-3.46, 4.71, -0.7]}}, "other_routes_in_r²SCAN": ["Its top lies 0.47 eV over the given one's.", "Its top lies 0.58 eV over the given one's."], "run_times": ["r²SCAN relaxation in our DFT code (260 atoms): 227 s on 16 vCPUs (AMD EPYC).", "r²SCAN single point with a search for lower states in our DFT code, 5 runs (259 to 261 atoms): 187 to 460 s each on 32 vCPUs (AMD EPYC, Intel Xeon).", "sketches of the reaction's routes from a model of springs: 4 s on 2 vCPUs (AMD EPYC).", "searches for saddles and their ends with a learned potential, and not DFT (261 atoms): 63 s on one shared H100.", "r²SCAN single point in our DFT code, 3 runs (261 atoms): 63 to 121 s each on 16 vCPUs (AMD EPYC).", "r²SCAN relaxation of a reaction's end in our DFT code, 7 runs (259 to 261 atoms): 215 to 409 s each on 16 vCPUs (AMD EPYC, Intel Xeon).", "r²SCAN elastic band in our DFT code, 3 runs (261 atoms): 1,160 to 2,453 s each on 32 vCPUs (AMD EPYC, Intel Xeon).", "HSE06 relaxation in our DFT code (260 atoms): 405 s on 32 vCPUs (AMD EPYC).", "HSE06 single point with a search for lower states in our DFT code (260 atoms): 1,134 s on 32 vCPUs (AMD EPYC).", "HSE06 relaxation of a reaction's end in our DFT code, 3 runs (259 to 261 atoms): 22 to 30 s each on one H200.", "HSE06 elastic band in our DFT code (261 atoms): 194 s on one H200.", "HSE06 single point with a search for lower states in our DFT code, 4 runs (259 to 261 atoms): 59 to 66 s each on one H200.", "HISS single point with a search for lower states in our DFT code, 4 runs (259 to 261 atoms): 78 to 119 s each on one H200.", "HISS single point with a search for lower states in our DFT code (260 atoms): 1,857 s on 32 vCPUs (Intel Xeon).", "RPBE single point with a search for lower states in our DFT code, 5 runs (259 to 261 atoms): 87 to 180 s each on 32 vCPUs (AMD EPYC, Intel Xeon).", "r²SCAN+rVV10 single point with a search for lower states in our DFT code, 5 runs (259 to 261 atoms): 102 to 322 s each on 32 vCPUs (AMD EPYC, Intel Xeon).", "r²SCAN displacements of hydrogen in our DFT code, 3 runs (261 atoms): 461 to 690 s each on 16 vCPUs (AMD EPYC, Intel Xeon)."]}